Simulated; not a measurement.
{"formula": "Pb3ZrTi2O9", "space_group": "Cm", "property": "orbital make-up of the electronic states", "method": {"name": "r²SCAN, with Löwdin's projections of the states", "program": "our DFT code", "known_error": "In our tests on 61 crystals, our DFT code and VASP agreed within 0.05 eV on a centre and 1 point on a share nine times in ten, but another choice of orbitals often changes a share by 10 to 60% of itself, and typically moves a centre by 0.1 eV, or by 0.3 for an early metal's d and 0.7 for a metal's p."}, "notes": ["Our DFT code projects the states on free atoms' orbitals, made orthogonal by Löwdin's method, and our own script averages over energy, so counts and shares are approximate.", "A shell's centre is the mean energy of the middle 80% of its filled states, over all its element's atoms, and its marks are the means around their 10% and 90% points. Its count includes its share of the bonds, so a formally empty shell has one too.", "What a shell has below the lowest energy that is counted, as in the 2s bands of N, O and F, is left out, so its count can be short.", "Energies are from the valence-band top, and states are counted down to −12 eV, or −17 for Pb 6s. A shell may have gaps between its marks, so its centre is a mean and needn't be a level. Weight in a distant band can pull a mark far out, and the centre too.", "The shares of the highest filled and the lowest empty state are means over any states that are degenerate with them. Those within 0.3 eV can differ, since a flatter band nearby can outweigh that state.", "The rest of the states lies in shells that aren't named, such as most elements' outer s, or in no orbital, as between the atoms. Most metals' empty p shells aren't projected on, so their neighbours' counts and shares take in part of that weight.", "These states are calculated without spin–orbit coupling, which would split Pb 6p.", "The remaining notes are on the crystal's structure and ground state.", "The gap in r²SCAN is typically 20 to 30% too narrow, by our tests."], "structure": {"cell": {"a": 10.277, "b": 5.603, "c": 7.035, "beta": 85.87}, "sites": [["Pb", "2a", 0, 0, 0], ["Pb", "2a", 0.3346, 0, 0.3257], ["Pb", "2a", 0.6577, 0, 0.6918], ["Zr", "2a", 0.976, 0, 0.4957], ["Ti", "2a", 0.3055, 0, 0.8242], ["Ti", "2a", 0.6511, 0, 0.1651], ["O", "2a", 0.1192, 0, 0.6615], ["O", "2a", 0.4409, 0, -0.0332], ["O", "2a", 0.7878, 0, 0.3039], ["O", "4b", 0.0345, 0.2623, 0.297], ["O", "4b", 0.1962, 0.2527, -0.0254], ["O", "4b", 0.358, 0.2449, 0.6414]], "relaxed_in": "r²SCAN", "starting_structure": "a calculated one from the Materials Project"}, "values": {"filled_shells": {"Pb 6s": {"electrons_per_atom": 1.8, "centre_eV": -5.63, "lower_mark_eV": -7.4, "upper_mark_eV": -0.9}, "Pb 6p": {"electrons_per_atom": 0.9, "centre_eV": -3.37, "lower_mark_eV": -4.7, "upper_mark_eV": -1.3}, "Zr 4d": {"electrons_per_atom": 1.8, "centre_eV": -3.64, "lower_mark_eV": -5.8, "upper_mark_eV": -1.7}, "Ti 3d": {"electrons_per_atom": 2.0, "centre_eV": -3.46, "lower_mark_eV": -5.1, "upper_mark_eV": -1.8}, "O 2p": {"electrons_per_atom": 4.9, "centre_eV": -2.65, "lower_mark_eV": -4.7, "upper_mark_eV": -1.1}}, "shares_within_0.3_eV_of_the_valence_band_top_percent": {"O 2p": 68, "Pb 6s": 24, "Pb 6p": 5, "Ti 3d": 1, "the rest": 1}, "shares_within_0.3_eV_of_the_conduction_band_bottom_percent": {"Ti 3d": 83, "Zr 4d": 8, "O 2p": 4, "Pb 6p": 4, "the rest": 1}, "shares_of_the_highest_filled_state_percent": {"O 2p": 70, "Pb 6s": 25, "Pb 6p": 4, "the rest": 1}, "shares_of_the_lowest_empty_state_percent": {"Ti 3d": 84, "Zr 4d": 12, "Pb 6p": 2, "O 2p": 1, "the rest": 1}}, "ground_state": {"method": "r²SCAN", "program": "our DFT code", "energy_above_hull_meV_per_atom": 20, "magnetic_order": "none"}, "run_times": {"this_property": ["Our DFT code, r²SCAN single point with density of states (15 atoms, 100 k-points, 968-point k-mesh for the density of states): 46 s on 16 vCPUs (AMD EPYC)."]}}